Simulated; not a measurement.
{"material": "amorphous SiO₂/largely crystalline HfO₂ with an oxide layer of 75% Ti and 25% Mo", "family": "dipole layers between amorphous silica and largely crystalline hafnia", "design": {"dopant": "Ti", "codopant": "Mo", "share": 25}, "added_cations_1e14_per_cm2": {"Mo": 1.81, "Ti": 5.44}, "method": "Learned potentials made this structure. NEP89 quenched the two films, and PET-MAD relaxed them, and then, with every mass set to 25 u, melted the middle of the stack at 5000 K, held it at 3200 K for 4.5 ps, cooled it to 1400 K in 9 ps and then to 100 K, and relaxed it. r²SCAN at 500 eV (PAW, Γ point, dipole correction) then relaxed it for up to 12 steps, towards 0.12 eV/Å. Atoms tagged 0 stayed where the potentials put them, and those tagged 2 moved as one body. The undoped stacks' and crystalline oxides' values were calculated beforehand in the DFT code, with the same PAW files. A threshold shift is the vacuum step of a blank, which is the same stack with a layer of HfO₂, less this stack's.", "check_against_measurements": "This method missed its check: for six elements, differences between mean shifts were 0.32 V off, where 0.25 was allowed and predicting no change gives 0.44. That supports a large change's direction, and not its size. The other quantities are unchecked. No measured shift was compared for Mo. Measured with Ti alone, in other stacks: about +0.25 V for 1 nm of its oxide (Maeng et al., Applied Physics Letters 96, 082905, 2010).", "limits": "There is no silicon channel, gate metal or fixed charge, and the layer was put at the interface by hand. The potentials have no explicit long-range electrostatics. PET-MAD's energies favour large dipoles more than r²SCAN's do, so it probably exaggerates differences between layers. The slab's free faces can set its gap. The melt's height is fixed by an assumed volume for each oxide, which the added thickness mostly repeats.", "note": "This is one small glass. Its step scatters from glass to glass by 0.6 to 1.2 V, depending on the layer, so only the mean of many is a prediction. A state's shares are as the DFT code divides it among the atoms, and another division would give other shares.", "zero_of_the_shifts": "The blank only adds HfO₂ to HfO₂, which should shift nothing, yet its vacuum step lies 0.26 ± 0.05 V from that of the stack with no layer, for an unknown cause. So the zero of these shifts is unsure by about that much, and those from the blank were mostly more negative than the measured ones. This layer's mean shift is negative from the blank and positive from the stack with no layer, so the calculation doesn't show which way it moves a threshold.", "threshold_shift_of_all_cells_V": {"mean": -0.128, "standard_error": 0.061, "cells": 125, "mean_from_the_stack_with_no_layer": 0.131}, "r2SCAN": {"vacuum_step_hafnia_less_silica_eV": -0.763, "slab_gap_eV": 2.719, "highest_filled_state_shares": {"O": 0.95, "Si": 0.0, "Hf": 0.04, "Mo": 0.0, "Ti": 0.0}, "lowest_empty_state_shares": {"O": 0.33, "Si": 0.01, "Hf": 0.01, "Mo": 0.56, "Ti": 0.09}, "threshold_shift_V": -0.655, "largest_force_left_eV_per_angstrom": 0.103, "dopants": {"Mo": {"effective_coordination_number": 4.09, "oxygen_bond_angstrom": 1.793, "share_of_its_oxygens_on_Si": 0.22, "share_of_its_oxygens_on_Hf": 0.33}, "Ti": {"effective_coordination_number": 4.43, "oxygen_bond_angstrom": 1.873, "share_of_its_oxygens_on_Si": 0.5, "share_of_its_oxygens_on_Hf": 0.32}}, "Si_O_Si_bridges": 41, "oxygens_on_one_Si": 14, "O_O_bonds": 0}, "structure_from_the_learned_potentials": {"cell_angstrom": [10.5, 10.5, 30.0], "elements": "O O O O O O Si O O O O O Si Si O O Si O O Si O O Si Si O O O Si O Si Si O O O O O Si O O O Si O O Si Si Si O Si Si Si Si Si O O Si Si O O O O O Si O O Si O O O O O O O Hf O Hf Hf O Hf Hf Hf O Hf O O O O O O O Hf Hf O Hf Hf O O O O Hf O O O Hf O O O O Hf O O O O O Hf O O O Hf Hf Hf O Hf O O O Hf Hf O O O O O O O O O O Hf Hf O O O Hf O Mo Ti O Ti O O O Ti O Ti O O O Ti O O O O O O O O O Mo Ti O", "tags": "11011101000011110100001111110101011001101010001011111001111110011000000121112121222212212121211121221121211211122111211112222122112212222121112211111111111111111111111111", "positions_angstrom": [[10.155, 5.706, 11.882], [3.315, 7.773, 16.058], [5.738, 10.232, 6.604], [6.859, 9.628, 12.348], [7.511, 7.613, 13.624], [4.341, 2.679, 9.864], [6.43, 6.566, 7.833], [3.707, 9.66, 18.785], [1.25, 0.537, 7.718], [0.655, 1.933, 5.597], [3.642, 8.702, 7.043], [6.142, 5.999, 9.354], [4.178, 4.61, 15.742], [4.998, 6.6, 10.402], [10.067, 1.181, 9.363], [6.375, 1.788, 12.597], [0.728, 7.141, 8.234], [5.971, 0.457, 10.267], [9.621, 7.134, 5.687], [8.644, 1.46, 8.572], [10.139, 5.967, 7.991], [3.02, 0.403, 5.924], [7.216, 8.069, 12.1], [3.321, 5.005, 12.728], [4.251, 10.306, 15.464], [8.758, 5.36, 9.883], [8.491, 7.694, 11.137], [7.41, 7.743, 15.247], [0.461, 9.756, 5.492], [6.823, 0.552, 11.634], [0.999, 1.764, 8.754], [5.854, 7.505, 11.427], [2.16, 6.698, 7.581], [0.4, 7.221, 9.864], [7.309, 4.036, 14.145], [4.944, 6.432, 7.118], [1.363, 0.512, 6.101], [7.966, 2.772, 9.296], [0.484, 0.301, 12.315], [7.773, 0.113, 8.346], [4.549, 1.03, 9.868], [8.379, 9.39, 6.175], [9.984, 5.581, 14.454], [7.14, 9.61, 7.232], [4.124, 10.233, 6.982], [3.674, 7.267, 7.753], [4.196, 4.913, 14.113], [10.28, 2.947, 6.582], [9.586, 6.558, 10.643], [5.855, 10.291, 15.819], [7.444, 2.999, 12.957], [8.545, 3.842, 10.396], [0.253, 7.824, 13.042], [0.056, 8.493, 7.638], [9.87, 8.713, 6.185], [3.11, 2.449, 10.957], [4.099, 5.68, 11.436], [9.914, 3.197, 11.025], [7.477, 3.884, 11.606], [8.837, 2.108, 13.33], [1.935, 5.739, 13.157], [9.252, 5.818, 6.635], [8.962, 2.128, 7.12], [2.405, 9.595, 13.895], [0.365, 6.204, 13.229], [9.746, 4.379, 5.991], [3.961, 7.389, 9.348], [6.796, 8.162, 7.896], [7.65, 5.815, 7.04], [4.055, 0.388, 8.475], [0.745, 3.134, 7.897], [1.774, 2.234, 10.063], [5.246, 6.651, 22.978], [8.708, 6.885, 20.772], [2.018, 0.441, 18.958], [8.666, 5.68, 18.831], [5.245, 2.767, 24.451], [5.091, 5.64, 18.851], [3.495, 4.063, 24.081], [8.727, 0.284, 19.16], [1.746, 2.768, 24.454], [6.997, 9.314, 24.079], [10.496, 0.284, 22.693], [6.995, 2.813, 22.497], [4.967, 3.22, 16.104], [5.248, 8.019, 24.449], [5.245, 10.46, 24.503], [7.069, 1.714, 18.912], [3.494, 2.812, 22.496], [1.815, 5.62, 19.333], [3.496, 9.314, 24.079], [9.976, 9.165, 18.456], [6.993, 4.063, 24.081], [0.055, 2.84, 20.366], [8.811, 9.428, 20.684], [3.674, 1.651, 19.002], [3.496, 0.285, 22.689], [7.006, 9.613, 18.913], [8.744, 6.65, 22.979], [10.499, 8.064, 22.493], [7.061, 0.511, 14.978], [8.763, 1.684, 20.842], [10.496, 9.311, 24.08], [1.632, 9.409, 20.249], [3.497, 5.536, 22.692], [10.013, 0.03, 14.835], [1.731, 6.949, 20.884], [1.745, 6.649, 22.977], [0.068, 1.329, 19.004], [3.371, 6.902, 18.916], [5.285, 4.244, 20.527], [8.746, 8.018, 24.45], [8.745, 10.46, 24.508], [6.976, 3.098, 20.379], [5.266, 9.423, 20.749], [8.334, 0.746, 11.104], [10.497, 2.811, 22.499], [6.978, 8.192, 20.378], [10.42, 8.193, 20.315], [3.54, 3.076, 20.416], [8.942, 0.467, 17.004], [5.247, 1.4, 22.978], [3.497, 8.063, 22.494], [1.745, 5.209, 24.504], [5.245, 5.209, 24.506], [5.332, 0.312, 19.262], [1.746, 1.4, 22.981], [8.747, 2.769, 24.454], [3.393, 4.379, 18.848], [2.471, 4.408, 15.975], [8.742, 5.209, 24.507], [6.994, 5.536, 22.691], [1.816, 1.662, 20.803], [6.999, 8.064, 22.494], [1.745, 8.018, 24.448], [6.998, 0.288, 22.691], [1.747, 10.459, 24.506], [3.521, 8.31, 20.361], [10.495, 4.063, 24.083], [0.67, 3.96, 18.384], [1.659, 4.191, 20.731], [0.021, 6.578, 18.942], [8.748, 1.401, 22.982], [10.493, 5.536, 22.693], [1.173, 3.351, 16.724], [6.367, 2.661, 17.174], [4.718, 5.651, 16.826], [10.073, 9.373, 16.56], [5.763, 0.727, 17.156], [6.582, 4.114, 18.39], [9.136, 4.999, 17.068], [9.809, 1.522, 11.74], [6.206, 8.702, 15.788], [0.607, 9.477, 13.635], [5.208, 6.922, 20.737], [2.961, 3.487, 12.166], [8.75, 8.317, 15.971], [8.501, 4.889, 15.367], [6.944, 6.748, 18.831], [2.012, 1.924, 17.078], [8.82, 4.113, 20.075], [7.861, 2.822, 16.244], [5.343, 1.691, 20.861], [7.297, 6.203, 15.693], [1.656, 10.018, 17.098], [0.835, 8.521, 15.439], [3.561, 0.874, 11.197], [2.696, 9.278, 15.715], [8.692, 1.271, 15.367], [10.385, 2.842, 15.655]]}, "structure_after_r2SCAN": {"cell_angstrom": [10.5, 10.5, 30.0], "elements": "O O O O O O Si O O O O O Si Si O O Si O O Si O O Si Si O O O Si O Si Si O O O O O Si O O O Si O O Si Si Si O Si Si Si Si Si O O Si Si O O O O O Si O O Si O O O O O O O Hf O Hf Hf O Hf Hf Hf O Hf O O O O O O O Hf Hf O Hf Hf O O O O Hf O O O Hf O O O O Hf O O O O O Hf O O O Hf Hf Hf O Hf O O O Hf Hf O O O O O O O O O O Hf Hf O O O Hf O Mo Ti O Ti O O O Ti O Ti O O O Ti O O O O O O O O O Mo Ti O", "tags": "11011101000011110100001111110101011001101010001011111001111110011000000121112121222212212121211121221121211211122111211112222122112212222121112211111111111111111111111111", "positions_angstrom": [[10.317, 5.633, 11.827], [3.799, 7.618, 15.618], [5.738, 10.232, 6.604], [6.964, 9.529, 12.402], [7.633, 7.414, 13.575], [4.425, 2.596, 9.895], [6.43, 6.566, 7.833], [4.261, 9.461, 18.618], [1.25, 0.537, 7.718], [0.655, 1.933, 5.597], [3.642, 8.702, 7.043], [6.142, 5.999, 9.354], [4.603, 4.448, 15.588], [5.019, 6.602, 10.389], [10.073, 1.167, 9.353], [6.513, 1.696, 12.664], [0.728, 7.141, 8.234], [5.981, 0.333, 10.35], [9.621, 7.134, 5.687], [8.644, 1.46, 8.572], [10.139, 5.967, 7.991], [3.02, 0.403, 5.924], [7.286, 7.971, 12.098], [3.494, 4.91, 12.678], [4.702, 10.186, 15.19], [8.792, 5.322, 9.904], [8.553, 7.628, 11.122], [7.774, 7.602, 15.185], [0.461, 9.756, 5.492], [6.901, 0.452, 11.682], [0.999, 1.764, 8.754], [5.889, 7.48, 11.429], [2.16, 6.698, 7.581], [0.44, 7.214, 9.854], [7.541, 3.988, 14.139], [4.944, 6.432, 7.118], [1.363, 0.512, 6.101], [7.965, 2.753, 9.299], [0.65, 0.23, 12.084], [7.773, 0.113, 8.346], [4.59, 0.943, 9.895], [8.379, 9.39, 6.175], [10.264, 5.534, 14.386], [7.14, 9.61, 7.232], [4.124, 10.233, 6.982], [3.674, 7.267, 7.753], [4.493, 4.778, 13.966], [10.28, 2.947, 6.582], [9.659, 6.506, 10.646], [6.271, 10.138, 15.665], [7.596, 2.914, 12.977], [8.579, 3.804, 10.401], [0.478, 7.768, 12.864], [0.056, 8.493, 7.638], [9.87, 8.713, 6.185], [3.156, 2.384, 10.938], [4.181, 5.593, 11.356], [9.963, 3.15, 10.964], [7.536, 3.798, 11.624], [9.028, 2.04, 13.253], [2.151, 5.693, 13.129], [9.252, 5.818, 6.635], [8.962, 2.128, 7.12], [2.777, 9.554, 13.613], [0.588, 6.16, 13.138], [9.746, 4.379, 5.991], [3.961, 7.389, 9.348], [6.796, 8.162, 7.896], [7.65, 5.815, 7.04], [4.055, 0.388, 8.475], [0.745, 3.134, 7.897], [1.816, 2.232, 10.033], [5.821, 6.441, 22.78], [9.289, 6.678, 20.58], [2.586, 0.237, 18.736], [9.248, 5.489, 18.687], [5.82, 2.557, 24.253], [5.638, 5.451, 18.665], [4.07, 3.853, 23.883], [9.268, 0.091, 18.968], [2.321, 2.558, 24.255], [7.572, 9.104, 23.88], [11.071, 0.074, 22.494], [7.571, 2.604, 22.298], [5.398, 3.05, 15.91], [5.823, 7.81, 24.251], [5.82, 10.25, 24.305], [7.61, 1.515, 18.705], [4.069, 2.603, 22.298], [2.374, 5.411, 19.144], [4.071, 9.104, 23.88], [10.5, 8.945, 18.223], [7.568, 3.854, 23.883], [0.618, 2.622, 20.17], [9.382, 9.22, 20.482], [4.231, 1.462, 18.804], [4.071, 0.076, 22.491], [7.556, 9.414, 18.729], [9.319, 6.44, 22.781], [11.074, 7.854, 22.294], [7.51, 0.324, 14.848], [9.321, 1.474, 20.639], [11.071, 9.101, 23.882], [2.178, 9.204, 20.032], [4.072, 5.326, 22.494], [10.474, -0.06, 14.637], [2.3, 6.742, 20.686], [2.32, 6.44, 22.778], [0.625, 1.108, 18.811], [3.919, 6.708, 18.72], [5.852, 4.044, 20.346], [9.321, 7.809, 24.252], [9.32, 10.25, 24.31], [7.525, 2.887, 20.188], [5.83, 9.207, 20.568], [8.386, 0.665, 11.088], [11.072, 2.601, 22.301], [7.538, 7.988, 20.185], [10.989, 7.999, 20.112], [4.097, 2.876, 20.226], [9.442, 0.303, 16.838], [5.822, 1.19, 22.78], [4.072, 7.853, 22.296], [2.32, 4.999, 24.306], [5.82, 5.0, 24.307], [5.883, 0.105, 19.094], [2.321, 1.19, 22.782], [9.322, 2.559, 24.256], [3.957, 4.182, 18.674], [2.912, 4.253, 15.878], [9.317, 4.999, 24.309], [7.569, 5.326, 22.493], [2.383, 1.451, 20.594], [7.574, 7.854, 22.295], [2.32, 7.808, 24.25], [7.573, 0.078, 22.493], [2.322, 10.249, 24.308], [4.071, 8.102, 20.169], [11.07, 3.854, 23.885], [1.19, 3.718, 18.242], [2.222, 3.987, 20.547], [0.593, 6.378, 18.737], [9.323, 1.191, 22.784], [11.068, 5.326, 22.495], [1.644, 3.128, 16.561], [6.799, 2.477, 16.988], [5.191, 5.491, 16.638], [10.547, 9.214, 16.349], [6.178, 0.557, 17.001], [7.057, 3.892, 18.172], [9.649, 4.724, 16.936], [9.913, 1.441, 11.62], [6.607, 8.559, 15.79], [0.975, 9.419, 13.381], [5.763, 6.714, 20.534], [3.038, 3.409, 12.155], [9.183, 8.232, 15.7], [8.859, 4.753, 15.306], [7.516, 6.528, 18.667], [2.53, 1.72, 16.876], [9.362, 3.901, 19.888], [8.313, 2.65, 16.061], [5.91, 1.486, 20.671], [7.752, 6.101, 15.76], [2.198, 9.784, 16.894], [1.278, 8.403, 15.172], [3.548, 0.799, 11.176], [3.147, 9.137, 15.407], [9.132, 1.121, 15.213], [10.875, 2.632, 15.464]]}, "run_times": ["melt and quench of 2 cells with the learned potential PET-MAD, 64 runs (170 atoms): 2,052 to 5,872 s each on 4 vCPUs (AMD EPYC, Intel Xeon).", "r²SCAN relaxation, 127 runs (170 atoms): 117 to 719 s each on 16 vCPUs (AMD EPYC, Intel Xeon).", "HSE06 single point, 4 runs (170 atoms): 478 to 1,026 s each on 16 vCPUs (AMD EPYC, Intel Xeon)."]}